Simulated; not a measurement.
{"formula": "C14H14O6", "space_group": "P-1", "property": "band gap", "method": {"name": "HSE06, without phonons or spin–orbit coupling, but for the values that name the coupling", "program": "dft", "known_error": ""}, "notes": ["Coordinates of k are in the reciprocal axes of the conventional cell."], "values": {"band_gap_eV": 2.45, "gap_type": "direct", "valence_top_at": "Γ", "conduction_bottom_at": "Γ", "least_direct_gap_eV": 2.45, "band_gap_with_spin_orbit_eV": 2.45}, "structure": {"cell": {"a": 5.803, "b": 9.004, "c": 11.874, "alpha": 98.86, "beta": 97.14, "gamma": 94.97}, "sites": [["C", "2i", 0.0076, 0.2785, 0.4234], ["C", "2i", 0.0577, 0.317, 0.0587], ["C", "2i", 0.0745, 0.8837, 0.1057], ["C", "2i", 0.106, 0.8052, -0.0027], ["C", "2i", 0.1287, 0.1569, 0.847], ["C", "2i", 0.151, 0.5185, 0.2163], ["C", "2i", 0.2415, 0.01, 0.158], ["C", "2i", 0.2381, 0.9952, 0.3678], ["C", "2i", 0.2529, 0.3562, 0.009], ["C", "2i", 0.2457, 0.2443, 0.4733], ["C", "2i", 0.2892, 0.2739, 0.9037], ["C", "2i", 0.2923, 0.0723, 0.2717], ["C", "2i", 0.3202, 0.3188, 0.5961], ["C", "2i", 0.4306, 0.2209, 0.3025], ["H", "2i", 0.0388, 0.7733, 0.6666], ["H", "2i", 0.007, 0.4003, 0.4283], ["H", "2i", 0.0779, 0.5586, 0.2938], ["H", "2i", 0.1212, 0.7628, 0.5261], ["H", "2i", 0.1457, 0.6049, 0.161], ["H", "2i", 0.1611, 0.0914, 0.7673], ["H", "2i", 0.1899, 0.2835, 0.648], ["H", "2i", 0.307, 0.782, 0.8776], ["H", "2i", 0.3302, 0.4938, 0.2386], ["H", "2i", 0.3321, 0.0662, 0.0988], ["H", "2i", 0.3341, 0.4414, 0.6019], ["H", "2i", 0.3813, 0.4472, 0.0538], ["H", "2i", 0.4475, 0.3012, 0.8678], ["H", "2i", 0.4888, 0.2845, 0.6273], ["O", "2i", 0.006, 0.3844, 0.1611], ["O", "2i", 0.2059, 0.8594, 0.3624], ["O", "2i", 0.2498, 0.0845, 0.4712], ["O", "2i", 0.294, 0.8464, 0.9509], ["O", "2i", 0.4229, 0.2969, 0.4084], ["O", "2i", 0.448, 0.7199, 0.7585]], "relaxed_in": "r²SCAN+rVV10", "starting_structure": "a measured one from the Crystallography Open Database"}, "ground_state": {"method": "r²SCAN+rVV10", "program": "dft", "energy_above_hull_meV_per_atom": 226, "band_gap_eV": 1.71, "magnetic_order": "none"}, "notes_on_the_results": {"notes": ["The valence bands are as high at the zone-boundary point k = (0, 0, 0.5), to within 0.01 eV.", "Spin–orbit coupling doesn't change the gap in r²SCAN on this structure, and so is taken not to change HSE06's.", "The remaining notes are on the crystal's structure and ground state.", "Its volume ends 5% smaller than in the measured structure from which it began. The calculation leaves out thermal and zero-point expansion."]}, "run_times": {"this_property": ["HSE06 single point with band energies (68 atoms, 20 k-points, bands at 6 k-points): 32 s on 32 vCPUs (Intel Xeon).", "r²SCAN single point, 2 runs (68 atoms): 8 s (16 k-points) and 25 s (72 k-points) on 16 vCPUs.", "r²SCAN single point with band energies, 2 runs (68 atoms, 16 k-points): 13 s (bands at 29 k-points) and 21 s (bands at 86 k-points) on 16 vCPUs (AMD EPYC).", "r²SCAN+SOC single point with band energies (68 atoms, 16 k-points, with a search for the band edges over many further k-points): 19 s on 16 vCPUs (AMD EPYC).", "Together these used 40 vCPU-minutes.", "Of these, the runs added for a study of the band edges with spin–orbit coupling (methods run: r²SCAN, r²SCAN+SOC) used 23 vCPU-minutes.", "A calculation may also rest on runs that weren't added for it."]}}